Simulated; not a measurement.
{"formula": "Pt6ZnAl", "space_group": "P4/mmm", "property": "orbital make-up of the electronic states", "method": {"name": "r²SCAN, with Löwdin's projections of the states", "program": "our DFT code", "known_error": "In our tests on 61 crystals, our DFT code and VASP agreed within 0.05 eV on a centre and 1 point on a share nine times in ten, but another choice of orbitals often changes a share by 10 to 60% of itself, and typically moves a centre by 0.1 eV, or by 0.3 for an early metal's d and 0.7 for a metal's p."}, "notes": ["Our DFT code projects the states on free atoms' orbitals, made orthogonal by Löwdin's method, and our own script averages over energy, so counts and shares are approximate.", "A shell's centre is the mean energy of the middle 80% of its filled states, over all its element's atoms, and its marks are the means around their 10% and 90% points. Its count includes its share of the bonds, so a formally empty shell has one too.", "In our tests against measurement (in arXiv:1505.05245 and arXiv:2007.11150), r²SCAN put the d states of Zn and Cd 1.6 to 3.2 eV too high.", "Energies are from the Fermi level, and states are counted down to −12 eV, or −17 for Zn 3d and Al 3p. A shell may have gaps between its marks, so its centre is a mean and needn't be a level. Weight in a distant band can pull a mark far out, and the centre too.", "Densities of states are of both spins, and are converged to about 5%, except beside narrow peaks and in dips. Those at the Fermi level are averaged over about 0.1 eV, so beside a steep edge they take in its tail.", "The rest of the states lies in shells that aren't named, such as most elements' outer s, or in no orbital, as between the atoms. Most metals' empty p shells aren't projected on, so their neighbours' counts and shares take in part of that weight.", "These states are calculated without spin–orbit coupling, which would split Pt 5d."], "structure": {"cell": {"a": 3.895, "c": 7.773}, "sites": [["Pt", "1a", 0, 0, 0], ["Pt", "1b", 0, 0, 0.5], ["Pt", "4i", 0, 0.5, 0.2528], ["Zn", "1c", 0.5, 0.5, 0], ["Al", "1d", 0.5, 0.5, 0.5]], "relaxed_in": "r²SCAN", "starting_structure": "a calculated one from the Alexandria database"}, "values": {"filled_shells": {"Pt 5d": {"electrons_per_atom": 9.0, "centre_eV": -3.48, "lower_mark_eV": -6.2, "upper_mark_eV": -1.1}, "Zn 3d": {"electrons_per_atom": 10.0, "centre_eV": -7.07, "lower_mark_eV": -7.4, "upper_mark_eV": -5.7}, "Al 3p": {"electrons_per_atom": 2.1, "centre_eV": -5.05, "lower_mark_eV": -8.1, "upper_mark_eV": -1.6}}, "states_at_the_fermi_level_per_eV_per_atom": 0.74, "mean_states_per_eV_per_atom_in_ranges_from_the_fermi_level": {"−1.5 to 0 eV": 0.84, "−0.3 to 0 eV": 0.68, "0 to 0.3 eV": 0.7, "0 to 1.5 eV": 0.29}, "shares_at_the_fermi_level_percent": {"Pt 5d": 83, "Al 3p": 2, "the rest": 15}, "states_at_the_fermi_level_per_eV_per_atom_of_its_element": {"Pt 5d": 0.81, "Zn 3d": 0.013, "Al 3p": 0.1}}, "ground_state": {"method": "r²SCAN", "program": "our DFT code", "energy_above_hull_meV_per_atom": 7, "magnetic_order": "none"}, "notes_on_the_results": {"notes": ["Within 1.5 eV of the Fermi level the density of states, per eV and atom and averaged over about 0.1 eV, is highest (1.56) at the lower end of that range. Within 1.5 eV of the Fermi level it is lowest (0.052) at +0.95 eV."]}, "run_times": {"this_property": ["Our DFT code, r²SCAN single point with density of states (8 atoms, 405 k-points, 2,601-point k-mesh for the density of states): 13 s on 16 vCPUs (AMD EPYC)."]}}